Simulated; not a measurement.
{"formula": "Nb2O5", "space_group": "C2/m", "property": "point defect", "of": {"defect": "interstitial O"}, "method": {"name": "r²SCAN supercell at one k-point, searched from several starting structures in PBEsol, relaxed in VASP, given its energies by single points in our DFT code, corrected for its size, and set against HSE06's band edges, with VASP's changes of energy in a larger supercell of 140 atoms", "program": "VASP 6.6.1 for the supercells' structures, with our DFT code for their energies, our DFT code for the band edges and the permittivity, and pydefect 0.10.1 for the correction", "known_error": "This sort of defect wasn't checked systematically, but donors' levels deeper than 0.1 eV were 0.4 eV from measured ones on average, and anion vacancies' 0.6 eV; formation energies were 0.5 eV off for Schottky and Frenkel pairs, nearly all in halides, and a like calculation of neutral oxygen vacancies was 0.8 eV off; those tests had no larger supercell. All those tests but the oxygen vacancies' had VASP's energies for the supercells, and not our DFT code's. The cells weren't relaxed again in our DFT code, which would usually change the energies only slightly."}, "notes": ["Charges from +4 to −2 were calculated, in a supercell of 63 atoms whose images lie 9.5 Å apart. There, at one mean-value k-point, away from Γ, VASP relaxed 28 defect structures with PBEsol, and then, with r²SCAN, the best at each charge that the defect held. A relaxation stops, often at its first step in the second functional, once it is predicted to gain under 4 meV more in the first or 8 meV in the second, and that gain is counted. One that runs out of steps may have up to 50 meV left. The size correction (after Kumagai and Oba) uses a static permittivity of 12 to 27 by axis.", "Each charge's spin was chosen in PBEsol, at a k-point that splits degenerate levels, so a higher one may be the true one. Only its likeliest places were calculated, so a lower one may have been missed. Only the nearest neighbours are listed, so longer bonds may be left out. In such a compound of Nb, HSE06's gap may be too wide as well as too narrow, and the levels' depths err with it. The edges' error also passes into the formation energies of charged states, and of those with a shallow or localised carrier.", "The remaining notes are on the crystal's structure and ground state.", "The gap in r²SCAN is typically 20 to 30% too narrow, by our tests."], "caution": "Some of these results are doubtful; see the notes after them.", "values": {"host_band_gap_eV": 3.72, "stable_charges": [3, 0, -2], "further_charges_may_be_stable": true, "transition_levels": [{"charges": "+3/0", "above_valence_band_eV": 1.0, "below_conduction_band_eV": 2.72}, {"charges": "0/-2", "above_valence_band_eV": 1.98, "below_conduction_band_eV": 1.75}], "formation_energy_with_fermi_level_at_valence_band_top_eV": {"+3": -1.21, "+2": -0.11, "+1": 0.97, "0": 1.8, "-2": 5.75}, "formation_energy_with_fermi_level_in_mid_gap_eV": 1.8, "growth_for_these_energies": {"favours_the_defect": "most", "chemical_potentials_from_elements_at_0_K_eV": {"O": -1.1}, "in_equilibrium_with": ["O₂ gas at 1000 K and 1 bar"]}, "opposite_growth": {"chemical_potentials_from_elements_at_0_K_eV": {"O": -2.84}, "in_equilibrium_with": ["solid Nb₁₂O₂₉ from the Materials Project"], "adds_to_formation_energy_eV": 1.74}, "unpaired_electrons": {"+3": 1, "0": 0, "-2": 0}}, "structure": {"cell": {"a": 12.895, "b": 3.824, "c": 3.983, "beta": 90.7}, "sites": [["Nb", "4i", 0.1463, 0, 0.0664], ["O", "2a", 0, 0, 0], ["O", "4i", 0.1487, 0, 0.512], ["O", "4i", 0.3152, 0, 0.996]], "relaxed_in": "r²SCAN", "starting_structure": "a calculated one from the Materials Project"}, "ground_state": {"method": "r²SCAN", "program": "our DFT code", "energy_above_hull_meV_per_atom": 8, "magnetic_order": "none"}, "notes_on_the_results": {"notes": ["Aligned by the mean electrostatic potential, HSE06's valence-band top lies 0.70 eV below r²SCAN's, and its conduction-band bottom 0.34 eV above r²SCAN's, whose gap is 2.69 eV with the supercell's settings. Unless it is said below, a deep level stays put while those edges move, so its depth changes by that edge's shift.", "The formation energies and levels are from single points in our DFT code with r²SCAN, at the same k-point, on the structures that VASP relaxed: the perfect cell's and the defect's at charges of +4, +3, +2, +1, 0 and −2, and also as the trapped hole distorts it. The elements' energies are our DFT code's too, as the chemical potentials are. The structures, the spins, the orbitals that decide which states count, the changes in the larger supercell and the relaxation that follows a capture are VASP's. So are r²SCAN's own gap and band edges above.", "With r²SCAN, VASP also relaxed the states that are stable or nearly so in a larger supercell, of 140 atoms whose images lie 12.9 Å apart, and corrected them likewise. That changed their energies by −0.20 eV at +3, −0.08 eV at +2, +0.17 eV at +1, −0.01 eV at 0, +0.12 eV at −1 with the hole trapped and +0.28 eV at −2. The results include those changes, while the structures, the relaxation that follows a capture and any other state's energy are the first cell's. Counting from the valence-band top, the first cell alone gave (+3/+1) at 0.91 eV; (+1/0) at 1.00 eV; (0/−2) at 1.83 eV. A still larger cell might move (0/−2) by up to as much again, either way.", "The level (+3/0) takes more than one electron at once (negative U), and there the charge +2 lies 0.10 eV higher and +1 lies 0.18 eV higher. The level (0/−2) takes more than one electron at once (negative U), and there the charge −1 lies 0.23 eV higher with its hole self-trapped (and its self-interaction taken out).", "At a charge of −2, it has 2 Nb at 1.97 Å and 1 O at 2.40 Å, and one O atom has moved 1.2 Å away from it. At a charge of 0, it has 1 O at 1.52 Å, and one O atom has moved 0.7 Å away from it. At a charge of +3, with one unpaired electron and 44% of the atoms' spin on one O, it has 2 O at 1.40 Å.", "At a charge of +2 it or the atoms near it can rearrange, but the best such structure that was found misses being stable by 0.10 eV where it comes nearest: it has 2 O at 1.48 Å, and 2 O atoms have moved 0.7 to 0.8 Å towards it.", "From its element at 0 K, whatever else that would form, it costs 1.10 eV less.", "The following capture's numbers are only for information, and aren't settled, since one of its two states is never stable. At a charge of −1 the defect can capture an electron from the conduction-band bottom, which frees 1.98 eV. The atoms then move, by 2.7 amu^½ Å in mass-weighted distance, and give 1.56 eV to phonons, so the emission peaks at 0.42 eV. Of that relaxation, 0.38 eV is the correction for the cell's size, mostly for the ions' polarisation beyond it. The motion and its forces are only those within the cell. By the forces that set off that motion, the phonons' mean energy is 61 meV, and so the Huang–Rhys factor is 26. That makes the band 0.73 eV wide at half its height in the cold, and 0.80 eV at 300 K. The two states' parabolas cross 0.03 eV up, which is the classical barrier to capture without light. Any error in HSE06's gap passes into these energies. This capture is at the level (−1/−2), 1.74 eV above the valence-band top and 1.98 eV below the conduction-band bottom. That isn't among the levels above, since the state at a charge of −1 misses being stable by 0.23 eV where it comes nearest. In that state the hole traps itself. It is shared by two O, which close from 2.40 to 2.08 Å and hold 39% of its orbital each.", "These further numbers aren't settled. A state at a charge of +4 isn't counted, since this method can't put a further, loosely held hole on the same footing as the trapped first one. If it is counted, then by r²SCAN's own states, at +4, +3, +2, +1, 0 and −2, without the trapped one, (+4/+3) lies 0.09 eV above the valence-band top.", "With the Fermi level at the valence-band top, the formation energy is 4.00 eV at a charge of −1. By these runs that charge is never stable.", "O₂ is taken as no richer than at 1000 K and 1 bar, and all else is at 0 K. With the Fermi level less than 0.40 eV above the valence-band top, or less than 0.85 eV below the conduction-band bottom, its energy is below zero, so it would form until it had pushed the Fermi level back.", "The remaining notes are on the crystal's structure and ground state.", "The crystal lies 8 meV per atom above another structure of this formula, a measured one (COD 1528678) in space group C2/c."]}, "run_times": {"this_property": ["Our DFT code, r²SCAN single point, 9 runs: from 2 s (7 atoms, 100 k-points) to 43 s (64 atoms, 1 k-point, spin-polarised, charged cell) on 4 vCPUs, summing to 3.6 min.", "Our DFT code, HSE06 single point with band energies (7 atoms, 100 k-points, bands at 3 k-points): 19 s on 16 vCPUs (AMD EPYC).", "Our DFT code, r²SCAN single point with band energies, 2 runs (7 atoms, 192 k-points): 5 s (bands at 4 k-points) and 14 s (bands at 19 k-points) on 4 vCPUs (Intel Xeon).", "Our DFT code, r²SCAN DFPT Γ-point phonons, permittivity and Born charges with their ground state (7 atoms, 100 k-points, further k-points of its own for the field's response): 43 s on 4 vCPUs (Intel Xeon 6975P-C).", "pydefect, finite-size charge corrections, 40 runs: 2 to 5 s each on 4 vCPUs (AMD EPYC), summing to 1.9 min.", "Its runs, timed or not, include those on the perfect crystal, and any on an element, but not those behind its hull of competing phases."]}}